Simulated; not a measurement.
{"formula": "Co2Ni2Rh", "space_group": "C2/m", "property": "plasma frequency and Fermi velocity", "method": {"name": "r²SCAN", "program": "The DFT code and BoltzTraP2 26.3.1", "known_error": "In our tests on 28 metals, its plasma frequencies missed the measured ones by 13% in the median and were mostly too high, most of all in the magnets Fe and FeSn, at 1.7 and 2.6 times the measured."}, "notes": ["BoltzTraP2 interpolated the bands from 8222 irreducible k-points. The sums over the Fermi surface are at 300 K, without spin–orbit coupling. The plasma frequency is Drude's, unscreened. All electrons are taken to have one mean free path λ, which isn't calculated. Correlations that make electrons heavier are left out.", "These are the figures of the magnetic order that is given, and can change much with that order.", "The remaining notes are on the crystal's structure and ground state.", "r²SCAN puts the magnetic metals Cr, Fe and Co too low in energy beside many of their compounds, so one that has been made can seem unstable, most of all where that element is among its competing phases.", "r²SCAN can give a metal moments that are too large, or that the real one lacks, and can choose the wrong order."], "caution": "The crystal's structure or ground state is in some doubt; see the notes after the results.", "values": {"plasma_frequency_eV": 5.62, "rms_fermi_velocity_1e5_m_per_s": 4.35, "resistivity_times_mean_free_path_1e-16_ohm_m2": 8.5, "lowest_plasma_frequency_eV": 5.49, "highest_plasma_frequency_eV": 5.7, "resistivity_times_mean_free_path_along_best_axis_1e-16_ohm_m2": 7.81, "resistivity_times_mean_free_path_along_worst_axis_1e-16_ohm_m2": 9.36, "spin_polarisation_of_current_percent": 42}, "structure": {"cell": {"a": 7.959, "b": 3.607, "c": 5.615, "beta": 134.92}, "sites": [["Co", "4i", 0.4021, 0, 0.2077], ["Ni", "4i", 0.197, 0, 0.6005], ["Rh", "2a", 0, 0, 0]], "relaxed_in": "r²SCAN", "starting_structure": "a calculated one from the Alexandria database"}, "ground_state": {"method": "r²SCAN", "program": "dft", "energy_above_hull_meV_per_atom": 28, "magnetic_order": "ferromagnetic"}, "notes_on_the_results": {"notes": ["The plasma frequency is 5.70 eV at 14° from the normal to the bc plane, 5.68 along b and 5.49 at 14° from c, with a root mean square of 5.62.", "The resistivity times λ is 7.81 × 10⁻¹⁶ Ω m² along b, 8.47 at 5° from the normal to the bc plane and 9.36 at 5° from c, with a harmonic mean of 8.50.", "The mean plasma frequency is 4.74 eV for the majority spin and 3.03 eV for the minority spin, which add in squares. In these sums the two spins have 0.15 and 0.58 states per eV and atom, with root-mean-square velocities of 8.07 and 2.63 × 10⁵ m/s. With one relaxation time, the current's spin polarisation is 42%, in favour of the majority spin.", "The remaining notes are on the crystal's structure and ground state.", "The ground state leaves out spin–orbit coupling, which is strong on Rh, and can change or remove the moments, and with them the order and any gap."]}, "run_times": {"this_property": ["r²SCAN single point with band energies, 24 runs (5 atoms, 1,792 k-points, spin-polarised): from 18 s (bands at 537 k-points) to 27 s (bands at 320 k-points) on 16 vCPUs (AMD EPYC), summing to 8.6 min.", "BoltzTraP2, band interpolation and Boltzmann transport, 3 runs (5 atoms, 14 bands): from 28 s (352 irreducible k-points) to 65 s (2,684 irreducible k-points) on 4 vCPUs (AMD EPYC), summing to 2.1 min.", "BoltzTraP2, band interpolation and Boltzmann transport (5 atoms, 14 bands, 8,222 irreducible k-points): 3.2 min on 32 vCPUs (AMD EPYC).", "Together these used 4.2 vCPU-hours."]}}